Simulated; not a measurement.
{"material": "amorphous SiO₂/largely crystalline HfO₂ with an oxide layer of 50% Mo and 50% Pr", "family": "dipole layers between amorphous silica and largely crystalline hafnia", "design": {"dopant": "Pr", "codopant": "Mo", "share": 50}, "added_cations_1e14_per_cm2": {"Mo": 3.63, "Pr": 3.63}, "method": "Learned potentials made this structure. NEP89 quenched the two films, and PET-MAD relaxed them, and then, with every mass set to 25 u, melted the middle of the stack at 5000 K, held it at 3200 K for 4.5 ps, cooled it to 1400 K in 9 ps and then to 100 K, and relaxed it. r²SCAN in our DFT code at 500 eV (PAW, Γ point, dipole correction) then relaxed it for up to 12 steps, towards 0.12 eV/Å. Atoms tagged 0 stayed where the potentials put them, and those tagged 2 moved as one body. The undoped stacks' and crystalline oxides' values were calculated beforehand in our DFT code, with the same PAW files. A threshold shift is the vacuum step of a blank, which is the same stack with a layer of HfO₂, less this stack's. The learned potential is poor for open 4f shells, so it melted La in place of Pr, and only the DFT relaxation tells the two apart. There Pr is trivalent, with its 4f electrons held in the core, so their levels are left out of the gap.", "check_against_measurements": "This method missed its check: for six elements, differences between mean shifts were 0.32 V off, where 0.25 was allowed and predicting no change gives 0.44. That supports a large change's direction, and not its size. The other quantities are unchecked. No measured shift was compared for Mo. No measured shift was compared for Pr.", "limits": "There is no silicon channel, gate metal or fixed charge, and the layer was put at the interface by hand. The potentials have no explicit long-range electrostatics. PET-MAD's energies favour large dipoles more than r²SCAN's do, so it probably exaggerates differences between layers. The slab's free faces can set its gap. The melt's height is fixed by an assumed volume for each oxide, which the added thickness mostly repeats.", "note": "This is one small glass. Its step scatters from glass to glass by 0.6 to 1.2 V, depending on the layer, so only the mean of many is a prediction. A state's shares are as our DFT code divides it among the atoms, and another division would give other shares.", "caution": "Some of these results are doubtful; see the notes after them.", "zero_of_the_shifts": "The blank only adds HfO₂ to HfO₂, which should shift nothing, yet its vacuum step lies 0.26 ± 0.05 V from that of the stack with no layer, for an unknown cause. So the zero of these shifts is unsure by about that much, and those from the blank were mostly more negative than the measured ones.", "threshold_shift_of_all_cells_V": {"mean": -0.447, "standard_error": 0.077, "cells": 127, "mean_from_the_stack_with_no_layer": -0.185}, "r2SCAN": {"vacuum_step_hafnia_less_silica_eV": -1.626, "slab_gap_eV": 2.171, "highest_filled_state_shares": {"Si": 0.0, "O": 0.96, "Hf": 0.04, "Pr": 0.0, "Mo": 0.0}, "lowest_empty_state_shares": {"Si": 0.0, "O": 0.38, "Hf": 0.04, "Pr": 0.0, "Mo": 0.58}, "threshold_shift_V": -0.679, "largest_force_left_eV_per_angstrom": 0.11, "dopants": {"Mo": {"effective_coordination_number": 4.31, "oxygen_bond_angstrom": 1.822, "share_of_its_oxygens_on_Si": 0.22, "share_of_its_oxygens_on_Hf": 0.44}, "Pr": {"effective_coordination_number": 5.64, "oxygen_bond_angstrom": 2.435, "share_of_its_oxygens_on_Si": 0.27, "share_of_its_oxygens_on_Hf": 0.55}}, "Si_O_Si_bridges": 42, "oxygens_on_one_Si": 12, "O_O_bonds": 0}, "structure_from_the_learned_potentials": {"cell_angstrom": [10.5, 10.5, 30.0], "elements": "Si O Si Si Si O O Si O O Si O O O O O Si O Si O O O O Si O Si Si O O O O Si O O O Si Si Si O O O Si Si Si Si O Si O O O O O O Si O O Si O O O O O O O O O Si O O Si O O Hf Hf O O O O Hf O Hf O O O O O O O Hf O O O O Hf Hf O O O Hf Hf O O Hf Hf O O O Hf O O O O O O O Hf Hf O Hf O O O O O O O O Hf O Hf O Hf Hf O O Hf O Hf O Hf O Hf Hf O O Pr O O Mo Pr O Mo Pr Mo O O Pr O O O O O O O O Mo O O O O", "tags": "00010100000110000111010101100011010000111011011010101100001101001110101121222121112211121121222212212221221122112221221111221112121121122122111111111111111111111111111111", "positions_angstrom": [[4.517, 4.554, 6.113], [3.075, 4.313, 6.807], [4.161, 9.939, 6.131], [1.306, 10.105, 14.383], [8.043, 7.101, 6.196], [4.393, 0.794, 10.102], [4.951, 3.144, 5.457], [3.866, 0.668, 8.611], [1.1, 3.578, 8.473], [8.564, 9.489, 8.562], [5.426, 1.963, 6.474], [0.206, 0.753, 14.724], [2.19, 3.175, 14.205], [9.339, 2.092, 8.202], [1.422, 2.11, 6.366], [8.844, 5.83, 5.6], [1.598, 0.598, 6.947], [8.135, 0.191, 10.943], [4.488, 1.041, 11.684], [10.257, 9.18, 10.536], [9.036, 8.365, 6.258], [6.313, 5.482, 15.903], [6.899, 2.22, 7.039], [0.876, 8.687, 11.583], [2.257, 0.732, 8.425], [6.518, 8.037, 11.725], [8.688, 9.366, 10.156], [7.51, 6.721, 7.694], [4.508, 1.939, 7.828], [8.569, 0.456, 6.305], [1.502, 3.908, 11.834], [10.395, 3.712, 11.891], [5.689, 4.797, 7.22], [6.975, 3.8, 13.798], [2.621, 10.382, 5.911], [6.006, 6.187, 7.992], [9.541, 4.578, 6.315], [8.461, 1.982, 6.82], [5.035, 8.227, 11.042], [5.844, 5.817, 9.564], [9.586, 4.988, 12.483], [9.264, 9.726, 7.095], [2.808, 3.586, 12.767], [3.693, 8.66, 11.86], [1.624, 3.633, 6.92], [3.934, 10.204, 12.343], [2.433, 3.327, 15.816], [5.227, 0.574, 5.659], [7.745, 8.135, 10.644], [0.638, 4.596, 6.056], [9.77, 3.5, 10.413], [5.017, 7.252, 7.272], [2.857, 0.104, 14.581], [7.303, 0.287, 12.341], [9.304, 4.631, 7.949], [4.519, 5.859, 5.122], [5.155, 7.275, 5.645], [0.322, 10.137, 7.139], [1.904, 2.881, 19.029], [6.051, 1.326, 12.1], [6.736, 7.377, 5.261], [6.544, 6.633, 12.498], [4.384, 8.617, 5.224], [4.37, 9.854, 7.77], [0.388, 7.232, 12.128], [10.041, 2.456, 12.83], [9.492, 1.636, 14.098], [8.979, 3.137, 5.798], [6.725, 9.324, 12.719], [10.008, 3.449, 8.834], [3.67, 2.381, 12.065], [8.872, 2.484, 15.342], [3.651, 2.916, 23.357], [1.96, 3.937, 20.636], [8.894, 1.505, 22.872], [3.653, 1.544, 24.832], [1.903, 4.034, 23.055], [1.57, 5.52, 19.334], [0.152, 2.92, 23.353], [9.001, 9.337, 16.581], [5.396, 2.03, 20.674], [3.843, 5.509, 20.528], [5.399, 1.506, 22.871], [3.648, 6.804, 24.803], [2.99, 8.262, 21.115], [0.237, 2.956, 21.226], [5.028, 7.764, 19.607], [1.906, 9.291, 23.043], [5.703, 6.282, 20.773], [2.572, 0.185, 20.015], [7.151, 4.364, 24.876], [0.222, 10.5, 21.001], [3.648, 4.362, 24.878], [0.154, 8.174, 23.324], [5.399, 5.512, 24.441], [8.9, 4.031, 23.061], [0.132, 7.947, 21.18], [3.657, 9.6, 24.862], [8.904, 0.25, 24.449], [0.069, 5.085, 17.851], [5.399, 4.032, 23.066], [0.153, 4.364, 24.87], [7.154, 8.171, 23.328], [5.236, 4.522, 17.427], [0.15, 6.804, 24.795], [5.397, 6.759, 22.849], [3.866, 6.153, 17.56], [8.951, 6.873, 20.698], [5.408, 9.289, 23.046], [1.903, 6.764, 22.845], [10.347, 6.912, 17.248], [7.415, 5.309, 21.003], [7.148, 1.546, 24.833], [0.155, 9.602, 24.862], [0.153, 1.545, 24.823], [9.202, 1.447, 20.722], [3.655, 8.172, 23.325], [7.148, 6.804, 24.804], [7.787, 4.136, 19.335], [6.403, 5.637, 18.685], [7.322, 2.592, 21.141], [1.256, 8.93, 15.5], [8.895, 6.76, 22.846], [7.158, 9.601, 24.867], [7.098, 7.919, 21.247], [8.912, 2.458, 19.001], [0.364, 0.305, 17.918], [1.903, 5.512, 24.434], [9.197, 7.687, 14.24], [7.148, 2.918, 23.358], [1.554, 8.436, 18.945], [0.264, 8.885, 17.189], [8.901, 5.512, 24.436], [5.517, 0.669, 15.739], [3.633, 2.885, 21.229], [5.406, 0.25, 24.45], [1.907, 1.508, 22.87], [2.09, 1.116, 18.22], [8.903, 9.289, 23.044], [1.906, 0.25, 24.448], [3.427, 10.108, 17.493], [6.597, 9.224, 19.599], [3.123, 6.893, 19.223], [6.608, 9.375, 17.66], [2.669, 1.889, 16.492], [8.003, 0.816, 17.303], [8.335, 7.824, 19.078], [6.676, 3.102, 16.648], [4.15, 10.143, 15.851], [5.863, 4.807, 11.531], [8.127, 0.075, 19.757], [1.573, 9.326, 20.615], [3.628, 6.397, 14.836], [10.145, 6.403, 13.633], [3.847, 4.122, 15.943], [8.254, 0.737, 13.559], [7.727, 7.337, 16.924], [9.55, 5.219, 19.718], [5.369, 0.25, 20.027], [4.696, 8.505, 15.556], [3.844, 4.823, 12.856], [3.427, 7.751, 13.135], [8.958, 5.278, 14.983], [1.21, 4.132, 16.506], [1.115, 6.182, 14.528], [7.626, 4.11, 15.368], [5.682, 3.207, 19.051], [8.619, 4.678, 17.442], [2.348, 8.63, 10.91], [0.969, 9.67, 12.873]]}, "structure_after_r2SCAN": {"cell_angstrom": [10.5, 10.5, 30.0], "elements": "Si O Si Si Si O O Si O O Si O O O O O Si O Si O O O O Si O Si Si O O O O Si O O O Si Si Si O O O Si Si Si Si O Si O O O O O O Si O O Si O O O O O O O O O Si O O Si O O Hf Hf O O O O Hf O Hf O O O O O O O Hf O O O O Hf Hf O O O Hf Hf O O Hf Hf O O O Hf O O O O O O O Hf Hf O Hf O O O O O O O O Hf O Hf O Hf Hf O O Hf O Hf O Hf O Hf Hf O O Pr O O Mo Pr O Mo Pr Mo O O Pr O O O O O O O O Mo O O O O", "tags": "00010100000110000111010101100011010000111011011010101100001101001110101121222121112211121121222212212221221122112221221111221112121121122122111111111111111111111111111111", "positions_angstrom": [[4.517, 4.554, 6.113], [3.075, 4.313, 6.807], [4.161, 9.939, 6.131], [1.239, 10.365, 14.322], [8.043, 7.101, 6.196], [4.391, 0.817, 10.102], [4.951, 3.144, 5.457], [3.866, 0.668, 8.611], [1.1, 3.578, 8.473], [8.564, 9.489, 8.562], [5.426, 1.963, 6.474], [0.151, 1.009, 14.714], [2.138, 3.202, 14.128], [9.339, 2.092, 8.202], [1.422, 2.11, 6.366], [8.844, 5.83, 5.6], [1.598, 0.598, 6.947], [8.113, 0.263, 10.902], [4.508, 1.165, 11.665], [10.25, 9.295, 10.509], [9.036, 8.365, 6.258], [6.146, 5.692, 15.739], [6.899, 2.22, 7.039], [0.908, 8.945, 11.558], [2.257, 0.732, 8.425], [6.49, 8.146, 11.732], [8.677, 9.422, 10.155], [7.51, 6.721, 7.694], [4.508, 1.939, 7.828], [8.569, 0.456, 6.305], [1.484, 3.958, 11.762], [10.372, 3.865, 11.854], [5.689, 4.797, 7.22], [6.824, 3.944, 13.734], [2.621, 10.382, 5.911], [6.006, 6.187, 7.992], [9.541, 4.578, 6.315], [8.461, 1.982, 6.82], [5.036, 8.41, 11.012], [5.816, 5.862, 9.562], [9.663, 5.247, 12.324], [9.264, 9.726, 7.095], [2.773, 3.681, 12.724], [3.688, 8.849, 11.817], [1.624, 3.633, 6.92], [3.968, 10.359, 12.398], [2.307, 3.468, 15.736], [5.227, 0.574, 5.659], [7.754, 8.193, 10.691], [0.638, 4.596, 6.056], [9.746, 3.52, 10.405], [5.017, 7.252, 7.272], [2.787, 0.344, 14.573], [7.3, 0.387, 12.303], [9.304, 4.631, 7.949], [4.519, 5.859, 5.122], [5.155, 7.275, 5.645], [0.322, 10.137, 7.139], [1.679, 3.046, 18.915], [6.072, 1.451, 12.05], [6.736, 7.377, 5.261], [6.426, 6.763, 12.537], [4.384, 8.617, 5.224], [4.37, 9.854, 7.77], [0.488, 7.513, 12.212], [9.914, 2.74, 12.896], [9.393, 1.834, 14.108], [8.979, 3.137, 5.798], [6.721, 9.437, 12.724], [10.008, 3.449, 8.834], [3.726, 2.548, 11.997], [8.668, 2.618, 15.34], [3.403, 3.065, 23.192], [1.727, 4.127, 20.49], [8.646, 1.654, 22.706], [3.405, 1.693, 24.666], [1.656, 4.183, 22.89], [1.363, 5.708, 19.154], [-0.096, 3.068, 23.187], [8.822, 9.579, 16.444], [5.161, 2.215, 20.524], [3.62, 5.69, 20.352], [5.152, 1.654, 22.706], [3.401, 6.953, 24.637], [2.774, 8.415, 20.978], [-0.019, 3.127, 21.061], [4.802, 7.949, 19.476], [1.658, 9.44, 22.878], [5.482, 6.445, 20.605], [2.383, 0.355, 19.954], [6.904, 4.513, 24.71], [-0.028, 10.662, 20.836], [3.4, 4.511, 24.712], [-0.094, 8.323, 23.158], [5.152, 5.661, 24.276], [8.652, 4.18, 22.895], [-0.092, 8.103, 21.024], [3.409, 9.749, 24.696], [8.656, 0.398, 24.284], [-0.088, 5.285, 17.679], [5.151, 4.181, 22.9], [-0.094, 4.513, 24.705], [6.906, 8.32, 23.162], [5.04, 4.741, 17.318], [-0.097, 6.953, 24.63], [5.149, 6.908, 22.684], [3.671, 6.412, 17.404], [8.731, 7.031, 20.53], [5.161, 9.438, 22.881], [1.656, 6.913, 22.68], [10.191, 7.122, 17.085], [7.197, 5.455, 20.82], [6.901, 1.695, 24.667], [-0.092, 9.75, 24.696], [-0.095, 1.694, 24.657], [8.965, 1.628, 20.551], [3.408, 8.32, 23.16], [6.901, 6.953, 24.638], [7.582, 4.329, 19.129], [6.215, 5.871, 18.511], [7.087, 2.741, 20.978], [1.114, 9.133, 15.363], [8.648, 6.909, 22.681], [6.91, 9.75, 24.701], [6.876, 8.071, 21.079], [8.658, 2.638, 18.813], [0.262, 0.501, 17.78], [1.655, 5.661, 24.269], [9.15, 7.781, 14.255], [6.901, 3.067, 23.193], [1.325, 8.644, 18.827], [0.079, 9.113, 17.03], [8.653, 5.661, 24.271], [5.462, 0.897, 15.772], [3.386, 3.06, 21.076], [5.158, 0.399, 24.285], [1.659, 1.656, 22.704], [1.969, 1.276, 18.15], [8.656, 9.438, 22.879], [1.659, 0.399, 24.282], [3.288, 10.23, 17.414], [6.388, 9.379, 19.423], [2.905, 7.11, 19.079], [6.37, 9.472, 17.494], [2.676, 2.091, 16.486], [7.699, 1.013, 17.169], [8.149, 8.006, 18.929], [6.545, 3.366, 16.659], [4.083, 10.352, 15.819], [5.757, 4.898, 11.577], [7.914, 0.246, 19.568], [1.345, 9.501, 20.504], [3.594, 6.59, 14.772], [10.169, 6.578, 13.584], [3.656, 4.366, 15.837], [8.25, 0.859, 13.508], [7.616, 7.522, 16.742], [9.348, 5.388, 19.531], [5.196, 0.477, 19.774], [4.579, 8.73, 15.407], [3.747, 4.96, 12.855], [3.318, 7.903, 13.024], [8.875, 5.361, 14.799], [1.016, 4.198, 16.386], [1.098, 6.272, 14.532], [7.493, 4.317, 15.292], [5.39, 3.47, 18.955], [8.438, 4.962, 17.251], [2.361, 8.923, 10.844], [0.948, 10.021, 12.776]]}, "notes_on_the_results": {"known_limit": "Where our DFT code holds a lanthanide's 4f shell in the core, it uses pslibrary's PAW files with an added f projector. That projector was set by agreement with VASP, so a repeat in VASP isn't wholly independent. "}, "run_times": ["melt and quench of 2 cells with the learned potential PET-MAD, 64 runs (170 atoms): 4,188 to 8,327 s each on 4 vCPUs (AMD EPYC).", "r²SCAN relaxation in our DFT code, 128 runs (170 atoms): 178 to 1,289 s each on 16 vCPUs (AMD EPYC, Intel Xeon).", "HSE06 single point in our DFT code, 4 runs (170 atoms): 519 to 1,327 s each on 16 vCPUs (AMD EPYC, Intel Xeon)."]}